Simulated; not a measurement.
{"step": "Al(CH2CHCH2)(C2H5)* → Al(CH2CHCH2)* + C2H5*", "face": "NiAl(110)", "about": "Part of a network of reactions for the thermal atomic layer deposition of NiAl on itself. The slab was cut from the crystal at rev-vdW-DF2's lattice (a = 2.881 Å), and is 6.2 Å thick, with its lowest 50% of atoms held and Al and Ni outermost. In rev-vdW-DF2 it had the lowest surface energy of 8 endings of 5 low-index faces that aren't polar, each in its smallest cell, at chemical potentials midway between those of the film's equilibria with its two neighbouring solids. In rev-vdW-DF2's tests of this slab with Cl, CO and an adatom, a finer k-mesh than the energies' moved an energy of adsorption by up to 0.02 eV (1.2%), a wider cell (where the site was the same) by 0.01 eV (1.1%), and more held layers by 0.04 eV (2.9%), where the percentages are of those energies' mean size.", "method": "Plane-wave PAW DFT in our DFT code. rev-vdW-DF2 made the structures and vibrations, from starts that learned potentials proposed, and r²SCAN+rVV10, optB88-vdW and RPBE are single points on those structures. optB88-vdW is close kin to rev-vdW-DF2, so their agreement shows little, and RPBE has no dispersion, so it binds large fragments too weakly. A star marks what is adsorbed. Each fragment is alone in its cell on a clean face, where a film that grows is crowded and rough. Energies are electronic, with no zero-point energy unless they say so. The slab is Al32Ni32, with its lowest 32 atoms held, in a cell of 0.94 nm² by 25 Å, with a dipole correction. Its k-mesh is 2×2 shifted for structures and 3×3 for energies, which are extrapolated from a Gaussian smearing of 0.2 eV. Each energy had a search for lower electronic states. rev-vdW-DF2's also tested for a magnet, and the other methods have spin only where it found one. Wavenumbers are with the slab held still, so by the reduced mass the stretch of a bond to one of its atoms is too low, by up to about half where that atom is much the lighter. Reactants and products are each at their lowest found, and apart, from runs that aren't among those timed here. Atoms count as bonded within 1.22 times the sum of their covalent radii plus 0.1 Å, and hollows of different stacking aren't told apart.", "search": "The learned potential PET-MAD began 18 scans and 40 guesses with the bonds half made, and refined the lowest, which it also tried at 24 other places. Another learned potential climbed from 32 copies of the lowest tops. DFT tried 3 of the lowest paths, and a lower one may exist. Moves between sites and conformers are taken to be faster than the step. One calculator jumped between all these structures, which is the likely cause of any warning on its trajectory's energy.", "known_errors": ["Against 15 barriers of small molecules on Ru, Rh, Ir and NiAl, derived from measurements (three are those of functionals that match molecular beams, one of them RPBE), the mean absolute error was 0.41 eV (46% of the mean size) in rev-vdW-DF2, 0.50 (55%) in r²SCAN+rVV10, 0.35 (39%) in optB88-vdW and 0.16 (18%) in RPBE. On average rev-vdW-DF2 put the 7 from the gas 0.56 eV (77%) too low, the 5 splittings on the surface 0.29 eV (31%) too low and the 3 recombinations 0.28 eV (22%) too high. In rev-vdW-DF2, 29 differences between them of over 0.2 eV (0.87 on average) were 58% off, and 86% had the right sign. So rev-vdW-DF2 missed our pass mark (0.2 eV and 25%, with differences under 50% off and 85% right in sign). RPBE met it. Trends between faces are barely tested. No measured case had a halogen, a precursor or a large ligand, or was on Mo or a silicide.", "In all 26 whole reactions that were checked against tabulated enthalpies (of metal halides, carbonyls and RuO₄), all four methods put the way from the gaseous precursor to the film too far uphill, by a mean 1.6 to 1.9 eV a molecule (47% to 57% of the mean size). Their spread doesn't show this error, and how it's shared among the steps is unknown.", "A random 162 steps were searched again on PET-MAD alone, about three times as hard and from another seed. In rev-vdW-DF2 its top was over 0.1 eV lower (about 14% of a typical barrier) in 24, and that much higher in 11. Only 10 of the lower ones were converged saddles that lead to the products, and those were at most 0.5 eV lower.", "As a test of the program alone, VASP made r²SCAN+rVV10 single points on the same structures for 1099 steps of smaller fragments without spin. Its barriers differed from our DFT code's by a mean 0.004 eV (0.6% of their mean size), and by at most 0.03."], "outcome": "The top is a saddle that was converged on DFT's forces, with a negative curvature along its mode. DFT relaxations from its two sides gave the structures before and after it. Those could stop at 0.05 eV/Å, so either may be a shelf and no true minimum.", "top_above_the_reactants_eV": {"r²SCAN+rVV10": 0.91, "optB88-vdW": 0.81, "RPBE": 0.83}, "reaction_energy_eV": {"rev-vdW-DF2": 0.54, "r²SCAN+rVV10": 0.58, "optB88-vdW": 0.53, "RPBE": 0.41, "range": "0.17 eV, 33% of their mean size (0.05 eV without RPBE)", "signs": "agree"}, "rates": {"about": "By transition-state theory, at kT/h over the highest in free energy of the top and the two sides, with no tunnelling, diffusion or count of equivalent paths. Where two fragments meet, a constant is per site, and is to be multiplied by both coverages. The adsorbate's atoms vibrate harmonically on a rigid slab, with imaginary modes and those under 50 cm⁻¹ raised to that, which understates the entropy of what is loosely bound.", "°C": [200, 300, 400], "forward": {"rev-vdW-DF2_zero_point_change_to_the_top_eV": -0.03, "rev-vdW-DF2_prefactor_over_the_top_at_300_°C_per_s": "8.8e+12", "log10_rate_constant_per_s": {"rev-vdW-DF2": [4.3, 5.8, 6.9], "r²SCAN+rVV10": [3.5, 5.2, 6.3], "optB88-vdW": [4.5, 6.0, 7.1], "RPBE": [4.3, 5.9, 7.0], "range": [1.0, 0.8, 0.8], "range_without_RPBE": [1.0, 0.8, 0.8]}}, "backward": {"rev-vdW-DF2_zero_point_change_to_the_top_eV": -0.02, "rev-vdW-DF2_prefactor_over_the_top_at_300_°C_per_s": "1.3e+12", "log10_rate_constant_per_s": {"rev-vdW-DF2": [9.2, 9.7, 10.1], "r²SCAN+rVV10": [8.7, 9.3, 9.8], "optB88-vdW": [9.3, 9.8, 10.1], "RPBE": [7.8, 8.6, 9.1], "range": [1.5, 1.2, 1.0], "range_without_RPBE": [0.6, 0.5, 0.3]}}}, "in_rev-vdW-DF2": {"apart": {"Al(CH2CHCH2)(C2H5)*": "Al to 2 Al and 2 Ni; C to 1 Al", "Al(CH2CHCH2)*": "Al to 2 Al and 2 Ni", "C2H5*": "C to 1 Al"}, "along_the_path": {"before": {"eV_against_the_top_on_the_structures_mesh": -0.83, "parting_Al1–C2_Å": 2.01, "bonded": "Al to 2 Al and 2 Ni; C to 1 Al"}, "top": {"eV_against_the_top_on_the_structures_mesh": 0.0, "parting_Al1–C2_Å": 2.64, "bonded": "Al to 2 Al and 2 Ni; C to 1 Al"}, "after": {"eV_against_the_top_on_the_structures_mesh": -0.31, "parting_Al1–C2_Å": 3.78, "bonded": "Al to 2 Al and 2 Ni; C to 1 Al"}}, "at_the_top": {"bonds_to_the_slab_Å": {"Al1–Ni(s)": [2.23, 2.96], "Al1–Al(s)": [2.75, 2.96], "C2–Al(s)": [2.11]}, "own_bonds_Å": {"C2–C5": 1.53, "Al1–C9": 2.0, "C9–C12": 1.48, "C12–C14": 1.35}, "bader_charge_e": 0.13, "bader_charges_e": {"Al1": 1.55, "C2": -0.68, "C5": 0.02, "C9": -0.62, "C12": -0.06, "C14": -0.1}, "work_function_eV": {"clean": 4.89, "with_it": 4.17}, "d_band_centre_of_the_bonded_atoms_when_clean_eV": -1.53, "largest_move_of_a_slab_atom_Å": 0.41, "wavenumbers_cm-1": "154i 36 62 67 71 84 102 137 171 192 205 238 279 369 401 482 568 657 702 844 855 917 920 963 979 991 1006 1130 1170 1182 1280 1361 1375 1391 1410 1423 1434 1583 2869 2896 2901 2947 2958 2973 3016 3033 3035 3130", "structure_Å": "Al1 0.00 0.00 1.84; C2 -0.26 2.54 2.52; H3 0.55 1.99 3.05; H4 0.10 3.58 2.60; C5 -1.60 2.40 3.25; H6 -2.37 3.01 2.75; H7 -1.54 2.72 4.30; H8 -1.99 1.37 3.24; C9 0.29 -0.76 3.67; H10 -0.60 -1.35 3.92; H11 0.43 0.03 4.41; C12 1.49 -1.60 3.46; H13 2.46 -1.08 3.52; C14 1.49 -2.90 3.10; H15 0.56 -3.47 3.04; H16 2.42 -3.44 2.92; Al(s) -0.21 2.58 0.41; Al(s) -1.95 0.31 -0.07; Ni(s) -0.98 -1.99 -0.11; Ni(s) 0.71 0.25 -0.25"}}, "run_times": ["a search for a fragment's poses with the learned potential PET-MAD (80 atoms): 793 s on 16 vCPUs (AMD EPYC).", "a search for a step's saddles with the learned potential PET-MAD (80 atoms): 894 s on 16 vCPUs (AMD EPYC).", "rev-vdW-DF2 search for a saddle and its ends in our DFT code, with the learned potential PET-MAD choosing the steps, 2 runs (80 atoms): 132 to 3,051 s each on 16 vCPUs (AMD EPYC).", "rev-vdW-DF2 relaxation of a slab in our DFT code (64 atoms): 23 s on 16 vCPUs (AMD EPYC).", "rev-vdW-DF2 single point on a slab in our DFT code, with a search for lower electronic states, 3 runs (64 to 80 atoms): 12 to 185 s each on 16 vCPUs (AMD EPYC).", "r²SCAN+rVV10 single point on a slab in our DFT code, with a search for lower electronic states, 2 runs (64 to 80 atoms): 68 to 127 s each on 16 vCPUs (AMD EPYC).", "optB88-vdW single point on a slab in our DFT code, with a search for lower electronic states, 2 runs (64 to 80 atoms): 25 to 54 s each on 16 vCPUs (AMD EPYC).", "RPBE single point on a slab in our DFT code, with a search for lower electronic states, 2 runs (64 to 80 atoms): 17 to 41 s each on 16 vCPUs (AMD EPYC).", "searches for saddles and their ends with a learned potential, and not DFT (80 atoms): 23 s on one shared H100.", "rev-vdW-DF2 force constants of an adsorbate by finite differences in our DFT code, 3 runs (80 atoms): 342 to 447 s each on 16 vCPUs (AMD EPYC)."]}